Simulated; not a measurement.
{"material": "Fm-3m Ac(100) on Fm-3m Ir(100)", "family": "joints between two conductors", "design": {"substrate": "Ir", "film": "Ac", "fit": 1}, "method": "One abrupt interface between two stoichiometric slabs in vacuum, at 0 K, with the film strained to the substrate. Indices are on the axes of each space group's standard setting. Each crystal was relaxed beforehand in r²SCAN+rVV10 in VASP. The learned potential PET-MAD ranked its faces and endings, and with D3 chose the arrangement, and but for magnetic metals and some other magnets set the film's thinning and inner displacements and each slab's far face, which DFT holds as they are. r²SCAN+rVV10 in our DFT code (PAW, 480 eV, dipole correction) relaxed up to 6 Å on each side of the interface, and the same atoms of each slab alone, for up to three pairs of endings. The values are those of the pair with the highest work of separation less the cost of its two cuts, which is the potential's less what the bare slabs gain in DFT.", "check_against_measurements": {"summary": "The works were compared with published values for 30 pairs. The 6 pairs of solid elements, whose values rest on estimated surface energies, were 0.27 J/m² off (root mean square), but the 24 of a metal on a carbide, nitride or boride, mostly measured as liquid drops and then raised by 28% (the median by which the solid metals' calculated surface energies exceed their liquids' measured surface tensions), were 1.3 J/m² too high on average, and their differences hardly beat predicting none (1.15 against 1.26 J/m²). The work functions of 41 faces, nearly all of elements, were 0.31 eV off, and 0.11 eV too low on average. Works between other compounds, and the distance, are unchecked. About a fifth of the library was added after this comparison: most of its magnets, ordered alloys and semimetals, every crystal of over 24 atoms, and those with Pr, Nd or a noble gas.", "properties": {"work of separation": {"bar": "missed, with an error in a change of 1.18 J/m², against a bar of 0.45 and 1.44 for predicting no change", "least_change_taken_as_resolved": "1.45 J/m²"}, "contact potential": {"bar": "missed, with an error in a change of 0.41 eV, against a bar of 0.30 and 0.82 for predicting no change", "least_change_taken_as_resolved": "0.45 eV"}}}, "warnings": ["Nothing tests how far the two crystals would react in time, or whether this interface could be grown. Other faces, endings or oxygen contents can give very different values."], "substrate": {"formula": "Ir", "space_group": "Fm-3m", "lattice_lengths_A": [3.833, 3.833, 3.833], "face": "(100)", "cells_in_the_ending": 1, "outer_planes_before_relaxing": "Ir, Ir at 1.9 Å", "bare_work_function_eV": 5.71}, "film": {"formula": "Ac", "space_group": "Fm-3m", "lattice_lengths_A": [5.657, 5.657, 5.657], "face": "(100)", "cells_in_the_ending": 1, "outer_planes_before_relaxing": "Ac, Ac at 2.8 Å", "note": "The lattice lengths are the unstrained crystal's, and the bare levels the strained film's.", "bare_work_function_eV": 2.81}, "fit": "1 cell of Ac(100) on 2 of Ir(100), with [01-1] along [001], in 14.7 Å² and 19 atoms; the film is strained by −4.2% and −4.2% in the plane and +8.9% along its normal", "values": {"work_of_separation_J_per_m2": 4.45, "shortest_distance_across_A": 3.04, "contact_potential_eV": -2.9}, "standard_errors": {}, "definitions": {"work_of_separation_J_per_m2": "The energy to part the interface into two relaxed slabs, with the film still strained.", "shortest_distance_across_A": "The shortest distance between an atom of the substrate and one of the film.", "contact_potential_eV": "The film's work function less the substrate's, on the bare faces that join."}, "search": ["the learned potential PET-MAD, with D3's dispersion, relaxed 32 placings, and has a work of separation of 4.48 J/m² for this one"], "other_endings": [], "bonding": "shortest distance across 3.04 Å (Ac–Ir, the film's atom first); contacts within 1.17 times their covalent radii and 0.7 Å of both atoms' shortest: Ac–Ir 27.2 per nm² at 3.04–3.05 Å", "structure": {"cell_A": [[2.71, 2.71, 0.0], [-2.71, 2.71, 0.0], [0.0, 0.0, 38.4]], "symbols": "Ir Ir Ir Ir Ir Ir Ir Ir Ir Ir Ir Ir Ir Ir Ac Ac Ac Ac Ac", "substrate_atoms": 14, "positions_from_the_learned_potential_A": [[0.01, 5.41, 6.57], [-1.35, 4.06, 8.39], [0.0, 5.42, 10.32], [1.36, 1.36, 12.25], [0.0, 0.0, 14.17], [-1.35, 4.06, 16.08], [0.0, 0.0, 17.98], [0.01, 2.7, 6.57], [1.36, 4.06, 8.39], [0.0, 2.71, 10.32], [-1.36, 1.36, 12.25], [0.0, 2.71, 14.17], [-1.36, 1.36, 16.11], [0.0, 2.71, 17.98], [-1.35, 4.02, 31.83], [1.37, 4.01, 29.09], [-1.33, 4.0, 26.22], [1.38, 4.02, 23.41], [-1.33, 4.03, 20.28]], "relaxed_positions_A": [[0.01, 5.41, 6.57], [-1.35, 4.06, 8.39], [0.0, 5.42, 10.32], [1.36, 1.36, 12.25], [0.0, -0.0, 14.17], [-1.35, 4.06, 16.07], [0.0, -0.0, 17.96], [0.01, 2.7, 6.57], [1.36, 4.06, 8.39], [0.0, 2.71, 10.32], [-1.36, 1.36, 12.25], [0.0, 2.71, 14.17], [-1.35, 1.35, 16.12], [0.0, 2.71, 17.96], [-1.36, 4.05, 31.87], [1.36, 4.04, 29.13], [-1.34, 4.03, 26.26], [1.37, 4.03, 23.55], [-1.35, 4.05, 20.33]], "largest_force_eV_per_A": 0.045}, "run_times": ["structure search with the learned potential PET-MAD and D3 (19 atoms): 75 s on 16 vCPUs (AMD EPYC).", "r²SCAN+rVV10 relaxation of a slab in our DFT code, 2 runs (5 to 19 atoms): 19 to 186 s each on 16 vCPUs (Intel Xeon).", "r²SCAN+rVV10 single point of a slab in our DFT code, 2 runs (5 to 19 atoms): 24 to 49 s each on 16 vCPUs (AMD EPYC, Intel Xeon).", "r²SCAN+rVV10 relaxation of a slab in our DFT code (14 atoms): 36 s on 16 vCPUs (Intel Xeon).", "r²SCAN+rVV10 single point of a slab in our DFT code (14 atoms): 27 s on 16 vCPUs (Intel Xeon)."]}